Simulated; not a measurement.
{"property": "energy of a planar fault", "host": "BN", "host_structure": "zinc-blende", "fault": "coherent twin boundary on (1 1 1)", "condition": "10×10²⁰ free electrons per cm³", "series": ["The coherent twin boundary on (1 1 1) in zinc-blende BN, by free carriers"], "definition": "The energy is the excess over the perfect crystal, for each unit of the fault's area. The twin is a rotated one, which keeps the crystal's polarity. The carriers have a uniform background of opposite charge in place of dopants, in the neutral crystal's lattice. The smearing weakens their binding, and a deep level can draw only on the carriers of this short cell.", "method": "r²SCAN, with plane waves and PAW, in a periodic cell of 68 atoms with no vacuum, and two boundaries in its 71 Å. The stacking defines the structure, so none was searched for. The atoms and the cell relaxed along the normal, keeping the threefold symmetry. The plane waves faded out smoothly about a cutoff of 510 eV, with Gaussian smearing of 0.1 eV, and energies are taken to zero width. It was relaxed on 20×20×1 k-points, and its energy is on 40×40×2. The DFT code's search for lower electronic states ran on each final structure, and included magnetic ones. HSE06, PBEsol and LDA repeated it as single points on r²SCAN's structures, at 480, 480 and 480 eV. The structures were scaled by 0.999 for PBEsol and 0.992 for LDA, which brings the pure host to that functional's own volume. HSE06 took the coarser mesh, and its energies add r²SCAN's change from that to the finer one. There is no spin–orbit coupling, and no vibration or temperature. Neighbours are listed out to 1.91 Å, or to 1.22 times the nearest one's distance if that is more.", "known_errors": "Against measured intrinsic, I2 and single Shockley faults in 20 semiconductors, the median error was 10% (6 mJ/m²) in r²SCAN, 11% in HSE06, 18% in PBEsol and 29% in LDA. r²SCAN missed by a factor of 1.7 to 4.6 in ZnO, where it was low, and in GaN, InN, BeO, ZnS and ZnSe, where it was high. Other stackings' energies weren't checked. Cells half as long again moved 14 faults' energies by 1.2 mJ/m² (0.5%) on average, and at most by 9 (2.5%). The effect of strain or of carriers hasn't been checked against measurements.", "fault_energy_mJ_per_m2": {"r2SCAN": 137, "HSE06": 139, "PBEsol": 121, "LDA": 128}, "agreement": "The methods agree on the sign. They span 18, or 14% of their mean size.", "at_the_fault_r2SCAN": {"energy_for_each_cell_of_the_plane_meV": 48.3, "area_of_that_cell_ang2": 5.64, "on_the_coarser_mesh_mJ_per_m2": 138, "expansion_along_the_normal_ang": 0.019, "layers_by_cubic_or_hexagonal_stacking": "cccccccchcccccccccccccccchcccccccc", "nearest_inequivalent_atoms": [{"element": "B", "height_ang": -4.96, "stacking": "cubic", "neighbours_ang": "3 N at 1.562, 1 N at 1.568", "bader_charge_e": 2.26}, {"element": "N", "height_ang": -3.4, "stacking": "cubic", "neighbours_ang": "3 B at 1.562, 1 B at 1.568", "bader_charge_e": -2.27}, {"element": "B", "height_ang": -2.88, "stacking": "cubic", "neighbours_ang": "3 N at 1.562, 1 N at 1.567", "bader_charge_e": 2.26}, {"element": "N", "height_ang": -1.31, "stacking": "cubic", "neighbours_ang": "4 B at 1.565", "bader_charge_e": -2.27}, {"element": "B", "height_ang": -0.79, "stacking": "hexagonal", "neighbours_ang": "3 N at 1.564, 1 N at 1.577", "bader_charge_e": 2.26}, {"element": "N", "height_ang": 0.79, "stacking": "hexagonal", "neighbours_ang": "3 B at 1.564, 1 B at 1.577", "bader_charge_e": -2.26}, {"element": "B", "height_ang": 1.31, "stacking": "cubic", "neighbours_ang": "1 N at 1.559, 3 N at 1.564", "bader_charge_e": 2.26}, {"element": "N", "height_ang": 2.87, "stacking": "cubic", "neighbours_ang": "1 B at 1.559, 3 B at 1.564", "bader_charge_e": -2.27}, {"element": "B", "height_ang": 3.4, "stacking": "cubic", "neighbours_ang": "1 N at 1.559, 3 N at 1.564", "bader_charge_e": 2.26}, {"element": "N", "height_ang": 4.96, "stacking": "cubic", "neighbours_ang": "1 B at 1.559, 3 B at 1.564", "bader_charge_e": -2.27}]}, "perfect_crystal_r2SCAN": {"space_group": "F-43m (216)", "unstrained_cell_to_which_the_indices_refer": {"a_ang": 3.61, "b_ang": 3.61, "c_ang": 3.61, "alpha": 90.0, "beta": 90.0, "gamma": 90.0}, "bulk_modulus_at_fixed_shape_and_sites_GPa": 391, "unstrained_gap_eV": 5.0, "atoms": [{"element": "N", "neighbours_ang": "4 B at 1.563", "bader_charge_e": -2.27}, {"element": "B", "neighbours_ang": "4 N at 1.563", "bader_charge_e": 2.26}]}, "structure_r2SCAN": {"space_group": "P6_3mc (186)", "cell_ang": [[2.552, 0.0, 0.0], [1.276, 2.21, 0.0], [0.0, 0.0, 70.896]], "atoms_ang": ["B 0.000 0.000 -0.020", "N 0.000 0.000 1.543", "B 2.552 1.474 2.064", "N 2.552 1.474 3.627", "B 1.276 0.737 4.148", "N 1.276 0.737 5.711", "B 0.000 0.000 6.232", "N 0.000 0.000 7.795", "B 2.552 1.474 8.315", "N 2.552 1.474 9.880", "B 1.276 0.737 10.399", "N 1.276 0.737 11.965", "B 0.000 0.000 12.483", "N 0.000 0.000 14.051", "B 2.552 1.474 14.568", "N 2.552 1.474 16.135", "B 1.276 0.737 16.659", "N 1.276 0.737 18.236", "B 2.552 1.474 18.761", "N 2.552 1.474 20.320", "B 0.000 0.000 20.844", "N 0.000 0.000 22.403", "B 1.276 0.737 22.927", "N 1.276 0.737 24.486", "B 2.552 1.474 25.009", "N 2.552 1.474 26.570", "B 0.000 0.000 27.092", "N 0.000 0.000 28.654", "B 1.276 0.737 29.175", "N 1.276 0.737 30.739", "B 2.552 1.474 31.259", "N 2.552 1.474 32.823", "B 0.000 0.000 33.344", "N 0.000 0.000 34.907", "B 1.276 0.737 35.428", "N 1.276 0.737 36.991", "B 2.552 1.474 37.512", "N 2.552 1.474 39.075", "B 0.000 0.000 39.596", "N 0.000 0.000 41.159", "B 1.276 0.737 41.680", "N 1.276 0.737 43.243", "B 2.552 1.474 43.764", "N 2.552 1.474 45.328", "B 0.000 0.000 45.847", "N 0.000 0.000 47.413", "B 1.276 0.737 47.931", "N 1.276 0.737 49.499", "B 2.552 1.474 50.016", "N 2.552 1.474 51.583", "B 0.000 0.000 52.107", "N 0.000 0.000 53.684", "B 2.552 1.474 54.209", "N 2.552 1.474 55.768", "B 1.276 0.737 56.292", "N 1.276 0.737 57.851", "B 0.000 0.000 58.375", "N 0.000 0.000 59.935", "B 2.552 1.474 60.458", "N 2.552 1.474 62.018", "B 1.276 0.737 62.540", "N 1.276 0.737 64.103", "B 0.000 0.000 64.624", "N 0.000 0.000 66.187", "B 2.552 1.474 66.708", "N 2.552 1.474 68.271", "B 1.276 0.737 68.792", "N 1.276 0.737 70.355"]}, "notes_on_the_results": {"doubts": ["In HSE06 the DFT code warned of excitonic_instability. That is a numerical caution on a cell with little or no gap, and not a finding."]}, "run_times": ["r²SCAN relaxation of the perfect crystal, in the DFT code (2 atoms): 6 s on 8 vCPUs (AMD EPYC).", "r²SCAN relaxation of a fault, with single points of it and of the perfect crystal, in the DFT code, in which at least one calculation stopped for want of memory (68 atoms): 1,987 s on 16 vCPUs (AMD EPYC 9755).", "HSE06 single points on r²SCAN's structures, in the DFT code (68 atoms): 50 s on one H100.", "PBEsol search for the perfect crystal's volume, in the DFT code (2 atoms): 4 s on 8 vCPUs (AMD EPYC).", "PBEsol single points on r²SCAN's structures, in the DFT code (68 atoms): 29 s on one H100.", "LDA search for the perfect crystal's volume, in the DFT code (2 atoms): 3 s on 8 vCPUs (AMD EPYC).", "LDA single points on r²SCAN's structures, in the DFT code (68 atoms): 27 s on one H100."]}